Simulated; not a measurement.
{"film": "amorphous InGaZnO₄ of low density (4.75 g/cm³)", "defect": "one added H", "method": "Plane-wave PAW DFT in VASP 6.6.1, with the potentials In_d, Ga_d_GW, Zn, O and H, at 450 eV, in a periodic amorphous cell of about 72 metal atoms, made self-consistent at the one k-point (¼, ¼, ¼). Each run begins with a rough one in PBEsol, which in a charged cell gives a BRMIX warning, as it starts from neutral atoms. Every run is a single point at a structure that r²SCAN relaxed in our DFT code, in a cell that a learned potential had quenched. A defect's structure is a minimum from a search about one site. It needn't be the lowest there, nor its charge the stable one. The cell has one defect for about 100 O, and a uniform background cancels any charge. Its O are matched to the perfect film's by the least movement, which also names any vacant site, and a distance from the defect is from the nearest of that site and its H. r²SCAN and LAK are meta-GGAs, and HSE06 is a screened hybrid. A shift is a core electron's binding energy, as XPS sees it, less its element's mean in the perfect cell. An initial-state shift has no hole, and is that of the depth of r²SCAN's 1s level, for the metals too. A shift with the hole comes from the cost in total energy of taking an electron from one atom's O 1s, In 3d, Ga 2p or Zn 2p shell and out of the cell, while the valence electrons relax, without spin, and the atoms and the other core electrons are held. That cost less the 1s level's depth is set against its mean over eight O, or two atoms of that metal, drawn at random from the perfect cell, and the difference is added to the initial-state shift. A defect's cell is aligned with the perfect one on the levels of the half of the atoms that lie furthest from the defect. The atoms described are any hydroxyl's O, the nearest metal to any H on metal and, where electrons are trapped, the nearby metal or pair of metals whose spheres gain most s electrons in r²SCAN. Beside an H, those must also match the metals that hold the electrons in our DFT code. If that leaves no O or no metal, the most changed one is added, which is that within 4 Å whose 1s level the defect moves most, up or down. In, Ga and Zn count as bonded to O within 2.65, 2.35 and 2.5 Å, and to H within 2.45, 2.2 and 2.25, and H to O within 1.3.", "film's_making": "The film is modelled by 8 cubic, periodic and stoichiometric cells of 168 atoms, with no surface and no hydrogen of their own. A learned potential cooled each from a melt, at 10 K/ps from 1,900 to 700 K, in a swollen box that it then released, which left it less dense, with wider voids. r²SCAN relaxed the cells to zero pressure, though a cube keeps a shear stress of about 1 GPa, and aged them: it put a vacancy (neutral, and +2) or a proton at each O, or a hydride beside each metal atom, relaxed, undid that and relaxed again, and kept any form that was over 0.04 eV lower with no O–O or metal–metal bond. A wider search can still find lower ones. A sputtered or ALD film isn't made so, and its structure may differ.", "known_errors": "An initial-state shift can have the wrong sign beside a defect: in our first 450 or so defects, r²SCAN's hole added 0.4 to 1.0 eV at a hydroxyl, and took 0.3 to 1.0 eV from a metal with trapped electrons, 0.2 ± 0.1 from a hydride's metal and 0.1 ± 0.2 from an O beside a vacancy. Beside a charged defect that was alone, with no free carriers, the shifts would be roughly 0.2 eV higher for each positive charge and lower for each negative one, which can be 100% of them, and that isn't added. The few drawn atoms leave the zero of the shifts with a hole unsure by about 0.04 eV, or 8% of a shift of 0.5 eV. In five defects' cells, a cutoff of 600 eV or four k-points moved r²SCAN's shifts by at most 0.01 eV, or 2% of their mean size. Between gases, such shifts were within about 5% of those of PySCF with all electrons, though each metal had only two or three gases. No larger cell was tried, and no second code has repeated a film.", "lab_check": "Against hydroxyls' measured O 1s shifts in eight crystalline hydroxides and oxyhydroxides, r²SCAN's were 14% (0.16 eV) off on average, mostly too small, which passes our bar of 25%. LAK's and HSE06's were 12% off. In amorphous InGaZnO₄, ZnGa₂O₄ and ZnAl₂O₄, seven separations of O 1s from a metal's line, less the same in that metal's own oxide, were 92% (0.23 eV) off in r²SCAN, which misses that bar, though the sources themselves scatter by 0.1 to 0.3 eV. The shifts of metal–metal bonds in GaSe and InSe had the right sign and were 33% too small, but are too few for a test. No shift at a vacancy or a hydride was checked.", "series": "XPS shifts: added H atoms in amorphous InGaZnO₄ of low density (4.75 g/cm³)", "cell": {"name": "cell 1, site 100", "atoms_with_no_defect": "In24 Ga24 Zn24 O96", "side_Å": 13.92, "film's_density_g/cm³": 4.75}, "charge": "+1", "hydrogen_is": "a hydroxyl", "atoms_within_4_Å_of_the_defect_or_described_below,_by_their_numbers_in_this_cell,_xyz_in_Å": "H 168: 0.00 0.00 0.00; O 145: 0.33 0.91 -0.12; O 138: -0.79 -1.38 1.07; Zn 65: -1.57 1.64 0.47; Zn 67: 1.24 -1.88 0.90; O 102: -2.26 0.42 -1.02; In 1: 2.31 1.07 0.73; Zn 56: 0.44 1.76 -1.95; O 153: 1.75 -0.37 2.30; Ga 36: -1.35 -0.22 -2.60; O 156: 2.86 -1.00 -0.14; O 113: -1.32 1.44 2.34; In 16: -2.60 -1.64 -0.19; In 17: -0.13 -0.02 3.12; O 95: 0.29 0.28 -3.19; O 93: -1.50 -2.00 -2.09; O 100: 1.18 -3.12 -0.59; O 120: 1.92 2.83 -1.42; Zn 53: -0.01 -3.15 -2.14; Ga 44: -1.53 -2.61 2.34; O 81: 2.05 2.70 1.90; O 119: -2.06 3.43 -0.01", "atoms": [{"line": "O 1s of atom 145", "is": "a hydroxyl's O", "neighbours_(and_how_many_O_each_metal_has)": "Zn at 2.02 Å (4 O), Zn at 2.12 Å (4 O), In at 2.15 Å (5 O); H at 0.978 Å", "from_the_defect_Å": 0.98, "in_the_perfect_film": "Zn at 1.92 Å (4 O), Zn at 1.94 Å (4 O), In at 2.04 Å (5 O)", "moved_from_there_Å": 0.1, "initial-state_shift_in_r²SCAN_eV": 1.17, "of_which_the_change_from_the_perfect_film_eV": 1.92, "shift_with_the_hole_eV": {"r²SCAN": 1.75, "LAK": 1.87, "HSE06": 1.77}}, {"line": "Zn 2p of atom 65", "is": "the most changed metal within 4 Å", "neighbours": "O at 1.89, 1.91, 2.04 and 2.12 Å; nearest metal Ga at 3.05 Å", "from_the_defect_Å": 2.32, "in_the_perfect_film": "O at 1.92, 1.94, 1.96 and 2.10 Å; nearest metal Zn at 2.95 Å", "moved_from_there_Å": 0.27, "initial-state_shift_in_r²SCAN_eV": 0.14, "of_which_the_change_from_the_perfect_film_eV": 0.65, "shift_with_the_hole_eV": {"r²SCAN": 0.12, "LAK": 0.12, "HSE06": 0.15}}], "other_atoms_within_4_Å": {"columns": "the atom (and its neighbours), its distance from the defect in Å, its initial-state shift in r²SCAN, and the change in that from the perfect film, in eV", "rows": ["O 138 (In2GaZn) 1.92 0.10 0.21", "Zn 67 (5 O) 2.43 -0.16 0.27", "O 102 (In2GaZn) 2.51 0.34 0.24", "In 1 (5 O) 2.64 0.21 0.54", "Zn 56 (4 O) 2.66 0.20 0.51", "O 153 (In3Zn) 2.91 0.25 0.25", "Ga 36 (4 O) 2.94 0.29 0.15", "O 156 (In2GaZn) 3.04 0.02 0.27", "O 113 (In2Zn) 3.05 -0.15 0.22", "In 16 (6 O) 3.09 0.29 0.08", "In 17 (5 O) 3.12 0.25 0.23", "O 95 (GaZn2) 3.21 0.03 0.25", "O 93 (InGaZn2) 3.26 0.46 0.13", "O 100 (InGaZn2) 3.39 -0.38 0.10", "O 120 (InGaZn) 3.70 0.25 0.30", "Zn 53 (4 O) 3.81 0.34 0.07", "Ga 44 (4 O) 3.82 0.18 0.13", "O 81 (InGaZn) 3.89 -0.37 0.18", "O 119 (InGaZn) 4.00 -0.02 0.23"]}, "initial-state_shifts_in_r²SCAN_of_the_cell's_95_O_other_than_a_hydroxyl's": {"mean_change_from_the_perfect_film_of_the_11_within_4_Å_eV": 0.22, "greatest_eV": {"here": 1.23, "at_the_same_sites_in_the_perfect_film": 1.22}, "number_over_+0.8_eV": {"here": 4, "at_the_same_sites_in_the_perfect_film": 2}}, "rough_addition_to_the_shifts_beside_the_defect_if_it_were_alone,_with_no_background_or_free_carriers,_as_a_point_charge_in_the_film's_calculated_static_permittivity_eV": 0.3, "mean_seconds_for_one_hole_on_16_vCPUs,_with_the_last_two_starting_from_r²SCAN's_orbitals": {"the start in PBEsol": 342, "r²SCAN": 535, "LAK": 564, "HSE06": 2896}, "run_times": ["r²SCAN ground state, with core levels and field gradients, in VASP, 2 runs (168 to 169 atoms): 685 to 833 s each on 16 vCPUs (AMD EPYC).", "single points with a core hole in r²SCAN, then LAK, then HSE06, in VASP, 2 runs (169 atoms): 3,603 to 5,072 s each on 16 vCPUs (AMD EPYC, Intel Xeon).", "LAK ground state, with core levels and field gradients, in VASP (169 atoms): 850 s on 16 vCPUs (AMD EPYC).", "HSE06 ground state, with core levels and field gradients, in VASP (169 atoms): 3,285 s on 16 vCPUs (AMD EPYC)."]}